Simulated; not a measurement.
{"material": "amorphous SiO₂/largely crystalline HfO₂ with an oxide layer of 75% La and 25% Lu", "family": "dipole layers between amorphous silica and largely crystalline hafnia", "design": {"dopant": "Lu", "codopant": "La", "share": 75}, "added_cations_1e14_per_cm2": {"La": 5.44, "Lu": 1.81}, "method": "Learned potentials made this structure. NEP89 quenched the two films, and PET-MAD relaxed them, and then, with every mass set to 25 u, melted the middle of the stack at 5000 K, held it at 3200 K for 4.5 ps, cooled it to 1400 K in 9 ps and then to 100 K, and relaxed it. r²SCAN at 500 eV (PAW, Γ point, dipole correction) then relaxed it for up to 12 steps, towards 0.12 eV/Å. Atoms tagged 0 stayed where the potentials put them, and those tagged 2 moved as one body. The undoped stacks' and crystalline oxides' values were calculated beforehand in the DFT code, with the same PAW files. A threshold shift is the vacuum step of a blank, which is the same stack with a layer of HfO₂, less this stack's.", "check_against_measurements": "This method missed its check: for six elements, differences between mean shifts were 0.32 V off, where 0.25 was allowed and predicting no change gives 0.44. That supports a large change's direction, and not its size. The other quantities are unchecked. No measured shift was compared for Lu.", "limits": "There is no silicon channel, gate metal or fixed charge, and the layer was put at the interface by hand. The potentials have no explicit long-range electrostatics. PET-MAD's energies favour large dipoles more than r²SCAN's do, so it probably exaggerates differences between layers. The slab's free faces can set its gap. The melt's height is fixed by an assumed volume for each oxide, which the added thickness mostly repeats.", "note": "This is one small glass. Its step scatters from glass to glass by 0.6 to 1.2 V, depending on the layer, so only the mean of many is a prediction. A state's shares are as the DFT code divides it among the atoms, and another division would give other shares.", "zero_of_the_shifts": "The blank only adds HfO₂ to HfO₂, which should shift nothing, yet its vacuum step lies 0.26 ± 0.05 V from that of the stack with no layer, for an unknown cause. So the zero of these shifts is unsure by about that much, and those from the blank were mostly more negative than the measured ones.", "threshold_shift_of_all_cells_V": {"mean": -0.518, "standard_error": 0.065, "cells": 128, "mean_from_the_stack_with_no_layer": -0.254}, "r2SCAN": {"vacuum_step_hafnia_less_silica_eV": 0.242, "slab_gap_eV": 3.798, "highest_filled_state_shares": {"Si": 0.0, "O": 0.95, "Hf": 0.05, "Lu": 0.0, "La": 0.0}, "lowest_empty_state_shares": {"Si": 0.16, "O": 0.55, "Hf": 0.04, "Lu": 0.0, "La": 0.24}, "threshold_shift_V": -2.263, "largest_force_left_eV_per_angstrom": 0.118, "dopants": {"La": {"effective_coordination_number": 5.39, "oxygen_bond_angstrom": 2.441, "share_of_its_oxygens_on_Si": 0.42, "share_of_its_oxygens_on_Hf": 0.68}, "Lu": {"effective_coordination_number": 5.17, "oxygen_bond_angstrom": 2.2, "share_of_its_oxygens_on_Si": 0.18, "share_of_its_oxygens_on_Hf": 0.82}}, "Si_O_Si_bridges": 42, "oxygens_on_one_Si": 12, "O_O_bonds": 0}, "structure_from_the_learned_potentials": {"cell_angstrom": [10.5, 10.5, 29.0], "elements": "Si O O Si O O Si O O O O O O O O O O O Si Si O Si O O O O Si Si O O Si O O Si Si O Si O Si Si O O O O Si Si O O O O O O O Si Si O O O Si Si Si O O Si O O O Si O O O Si O Hf Hf O Hf O O O Hf O O Hf O O O O O O Hf Hf Hf O O O O Hf O Hf Hf O O Hf Hf O O Hf O Hf Hf O Hf O Hf O Hf O O O O O Hf O O Hf O O O Hf O O O O O O O O O O O Hf O Hf O Lu O O La O O O La La Lu O O O La O La O La O", "tags": "11011001011100100110111101100100010001010000011110010010001101101000101011122212211221222112121122221112122112222112111122112212112121122122111211111111111111111111", "positions_angstrom": [[4.403, 7.955, 10.216], [3.35, 6.823, 9.718], [6.627, 9.704, 5.393], [7.88, 0.285, 10.521], [8.734, 3.523, 12.714], [6.718, 4.893, 7.587], [4.509, 2.993, 8.3], [5.862, 2.979, 9.194], [7.6, 8.615, 7.685], [9.163, 7.531, 12.544], [4.003, 4.746, 13.634], [8.207, 7.8, 10.088], [5.556, 5.339, 5.25], [1.045, 4.351, 5.911], [3.935, 9.552, 9.808], [8.348, 3.036, 8.25], [1.243, 9.675, 5.524], [7.895, 4.463, 10.224], [6.482, 1.54, 12.739], [0.204, 8.68, 6.301], [1.159, 7.351, 13.108], [1.506, 8.912, 13.853], [1.473, 8.843, 15.464], [9.94, 5.674, 14.283], [4.457, 6.346, 7.37], [9.054, 0.148, 9.408], [0.458, 4.999, 15.496], [7.862, 9.688, 6.47], [9.864, 2.401, 6.214], [2.185, 2.448, 10.734], [4.021, 10.445, 8.41], [7.293, 3.114, 5.802], [2.915, 6.08, 5.277], [0.959, 2.367, 9.738], [3.371, 5.82, 8.432], [4.822, 3.277, 6.721], [7.117, 3.914, 8.831], [6.668, 9.96, 9.823], [1.555, 5.878, 6.166], [9.187, 4.045, 11.241], [3.652, 4.265, 8.85], [3.831, 10.454, 5.29], [1.917, 5.953, 7.748], [3.85, 1.557, 8.499], [6.113, 4.17, 6.248], [9.189, 8.436, 11.208], [5.725, 7.623, 9.334], [10.105, 2.908, 10.506], [4.723, 7.807, 11.775], [1.891, 1.73, 6.142], [5.171, 9.845, 7.428], [0.969, 0.688, 9.432], [8.015, 0.734, 6.959], [0.844, 2.901, 6.647], [10.335, 6.409, 12.89], [9.223, 9.119, 5.792], [2.683, 10.059, 7.574], [0.941, 3.118, 8.26], [0.022, 9.9, 9.214], [7.045, 8.49, 9.169], [2.395, 0.167, 6.088], [5.281, 0.484, 12.439], [8.765, 0.7, 16.198], [8.362, 2.306, 6.78], [0.089, 8.868, 10.509], [4.749, 7.971, 5.371], [0.517, 7.113, 5.909], [4.431, 6.442, 5.756], [5.963, 2.936, 13.343], [0.293, 8.938, 7.908], [7.381, 1.588, 11.299], [5.069, 9.499, 5.829], [7.44, 0.815, 13.882], [5.875, 1.932, 19.494], [2.364, 7.46, 16.758], [3.556, 9.13, 21.93], [4.674, 7.382, 22.219], [6.039, 0.379, 23.692], [2.173, 8.035, 19.763], [3.555, 5.635, 21.931], [4.672, 0.381, 22.217], [2.909, 5.9, 17.995], [6.922, 7.658, 18.161], [7.337, 9.124, 23.32], [3.556, 2.133, 21.929], [9.952, 7.404, 20.114], [8.807, 5.628, 21.931], [6.083, 2.125, 21.733], [8.482, 0.375, 23.742], [1.88, 0.27, 18.976], [8.773, 0.629, 18.248], [2.089, 9.129, 23.324], [8.924, 3.756, 17.886], [3.232, 3.882, 23.743], [4.742, 0.323, 20.11], [10.253, 2.106, 17.915], [8.481, 3.873, 23.741], [4.671, 3.883, 22.217], [8.486, 7.376, 23.748], [7.334, 2.124, 23.318], [4.048, 2.982, 14.409], [0.56, 7.569, 17.798], [2.635, 1.817, 13.792], [2.086, 2.131, 23.319], [3.838, 9.033, 19.546], [0.79, 3.881, 23.693], [8.808, 9.124, 21.93], [6.712, 0.539, 15.946], [5.148, 3.915, 19.832], [9.926, 7.376, 22.222], [9.922, 3.876, 22.218], [0.837, 9.12, 21.74], [7.337, 5.625, 23.32], [9.978, 0.424, 20.046], [0.457, 9.046, 19.506], [3.238, 7.383, 23.75], [0.926, 2.103, 19.611], [9.261, 9.211, 18.201], [1.752, 5.952, 15.434], [4.582, 2.124, 18.048], [6.085, 9.122, 21.736], [6.044, 7.376, 23.693], [8.901, 7.164, 17.758], [4.086, 7.27, 15.694], [6.04, 3.879, 23.691], [2.086, 5.631, 23.323], [0.645, 10.167, 13.281], [0.833, 2.125, 21.735], [4.972, 1.323, 15.464], [6.032, 7.222, 16.371], [6.084, 5.626, 21.735], [6.356, 9.165, 15.545], [0.834, 5.625, 21.737], [10.212, 3.752, 19.997], [7.994, 6.671, 16.032], [3.232, 0.382, 23.742], [8.806, 2.124, 21.927], [3.626, 9.07, 17.578], [0.795, 7.376, 23.698], [0.791, 0.381, 23.693], [2.296, 3.408, 19.024], [3.948, 4.15, 17.947], [4.828, 7.424, 20.087], [9.922, 0.375, 22.218], [0.456, 3.44, 15.1], [3.773, 6.741, 13.68], [8.392, 9.775, 11.743], [6.745, 0.456, 17.981], [3.066, 0.859, 16.891], [5.543, 5.418, 17.417], [7.793, 2.461, 19.01], [3.045, 9.028, 13.36], [1.12, 5.675, 19.434], [9.897, 1.631, 14.324], [6.277, 5.937, 19.473], [8.011, 3.477, 16.135], [3.323, 3.37, 16.221], [8.312, 5.48, 18.764], [2.823, 0.56, 11.97], [10.252, 5.159, 16.99], [6.358, 8.877, 13.206], [6.07, 6.8, 14.158], [7.459, 4.778, 14.37], [10.171, 5.379, 11.62]]}, "structure_after_r2SCAN": {"cell_angstrom": [10.5, 10.5, 29.0], "elements": "Si O O Si O O Si O O O O O O O O O O O Si Si O Si O O O O Si Si O O Si O O Si Si O Si O Si Si O O O O Si Si O O O O O O O Si Si O O O Si Si Si O O Si O O O Si O O O Si O Hf Hf O Hf O O O Hf O O Hf O O O O O O Hf Hf Hf O O O O Hf O Hf Hf O O Hf Hf O O Hf O Hf Hf O Hf O Hf O Hf O O O O O Hf O O Hf O O O Hf O O O O O O O O O O O Hf O Hf O Lu O O La O O O La La Lu O O O La O La O La O", "tags": "11011001011100100110111101100100010001010000011110010010001101101000101011122212211221222112121122221112122112222112111122112212112121122122111211111111111111111111", "positions_angstrom": [[4.384, 7.964, 10.154], [3.325, 6.833, 9.698], [6.627, 9.704, 5.393], [7.848, 0.344, 10.434], [8.665, 3.522, 12.65], [6.718, 4.893, 7.587], [4.509, 2.993, 8.3], [5.865, 2.973, 9.172], [7.6, 8.615, 7.685], [9.011, 7.581, 12.508], [3.481, 4.777, 13.131], [8.154, 7.84, 10.095], [5.556, 5.339, 5.25], [1.045, 4.351, 5.911], [3.9, 9.541, 9.775], [8.348, 3.036, 8.25], [1.243, 9.675, 5.524], [7.861, 4.501, 10.19], [6.325, 1.639, 12.523], [0.204, 8.68, 6.301], [0.974, 7.394, 13.004], [1.343, 8.958, 13.652], [1.399, 9.034, 15.259], [9.764, 5.688, 14.189], [4.457, 6.346, 7.37], [9.037, 0.175, 9.333], [0.315, 5.042, 15.381], [7.862, 9.688, 6.47], [9.864, 2.401, 6.214], [2.164, 2.506, 10.71], [4.021, 10.445, 8.41], [7.293, 3.114, 5.802], [2.915, 6.08, 5.277], [0.929, 2.395, 9.741], [3.371, 5.82, 8.432], [4.822, 3.277, 6.721], [7.117, 3.914, 8.831], [6.638, 9.988, 9.764], [1.555, 5.878, 6.166], [9.135, 4.063, 11.205], [3.652, 4.265, 8.85], [3.831, 10.454, 5.29], [1.917, 5.953, 7.748], [3.85, 1.557, 8.499], [6.113, 4.17, 6.248], [9.148, 8.505, 11.191], [5.695, 7.641, 9.26], [10.06, 2.925, 10.474], [4.731, 7.826, 11.691], [1.891, 1.73, 6.142], [5.171, 9.845, 7.428], [0.952, 0.705, 9.439], [8.015, 0.734, 6.959], [0.844, 2.901, 6.647], [10.177, 6.438, 12.825], [9.223, 9.119, 5.792], [2.683, 10.059, 7.574], [0.941, 3.118, 8.26], [0.0, 9.92, 9.199], [7.018, 8.509, 9.155], [2.395, 0.167, 6.088], [5.177, 0.533, 12.202], [8.575, 0.716, 15.934], [8.362, 2.306, 6.78], [0.049, 8.872, 10.468], [4.749, 7.971, 5.371], [0.517, 7.113, 5.909], [4.431, 6.442, 5.756], [5.757, 3.06, 13.031], [0.293, 8.938, 7.908], [7.306, 1.67, 11.13], [5.069, 9.499, 5.829], [7.28, 0.954, 13.675], [5.627, 2.029, 19.167], [2.208, 7.588, 16.567], [3.314, 9.229, 21.59], [4.431, 7.48, 21.878], [5.796, 0.477, 23.351], [1.981, 8.168, 19.328], [3.312, 5.734, 21.59], [4.429, 0.479, 21.876], [2.788, 6.021, 17.764], [6.697, 7.768, 17.902], [7.095, 9.223, 22.979], [3.314, 2.231, 21.588], [9.736, 7.498, 19.765], [8.564, 5.726, 21.59], [5.84, 2.223, 21.392], [8.239, 0.473, 23.401], [1.65, 0.367, 18.594], [8.548, 0.72, 17.97], [1.846, 9.227, 22.983], [8.737, 3.846, 17.798], [2.99, 3.981, 23.402], [4.5, 0.446, 19.785], [10.03, 2.164, 17.63], [8.239, 3.972, 23.4], [4.429, 3.982, 21.876], [8.244, 7.475, 23.407], [7.091, 2.222, 22.977], [3.812, 3.102, 14.038], [0.333, 7.665, 17.459], [2.452, 1.703, 13.77], [1.843, 2.229, 22.978], [3.67, 9.153, 19.218], [0.547, 3.98, 23.352], [8.566, 9.223, 21.59], [6.522, 0.644, 15.674], [4.915, 4.01, 19.503], [9.683, 7.475, 21.882], [9.679, 3.974, 21.877], [0.594, 9.218, 21.399], [7.094, 5.724, 22.979], [9.776, 0.52, 19.734], [0.249, 9.161, 19.173], [2.995, 7.482, 23.409], [0.748, 2.164, 19.27], [9.037, 9.309, 17.924], [1.554, 6.057, 15.304], [4.35, 2.212, 17.701], [5.842, 9.221, 21.395], [5.802, 7.475, 23.352], [8.688, 7.272, 17.556], [3.888, 7.329, 15.443], [5.797, 3.978, 23.35], [1.843, 5.73, 22.982], [0.481, 10.186, 13.044], [0.59, 2.223, 21.394], [4.835, 1.478, 15.141], [5.826, 7.3, 16.13], [5.842, 5.725, 21.394], [6.156, 9.254, 15.27], [0.592, 5.723, 21.396], [9.983, 3.834, 19.65], [7.814, 6.766, 15.811], [2.99, 0.481, 23.401], [8.563, 2.222, 21.586], [3.54, 9.207, 17.247], [0.552, 7.474, 23.358], [0.548, 0.479, 23.352], [2.069, 3.503, 18.654], [3.758, 4.237, 17.625], [4.596, 7.52, 19.758], [9.68, 0.474, 21.877], [0.388, 3.492, 14.966], [3.64, 6.775, 13.437], [8.377, 9.874, 11.672], [6.521, 0.562, 17.695], [2.878, 0.919, 16.426], [5.374, 5.486, 17.099], [7.572, 2.516, 18.806], [2.86, 8.996, 13.075], [0.942, 5.766, 19.117], [9.769, 1.712, 14.164], [6.036, 6.018, 19.18], [7.837, 3.473, 16.008], [3.24, 3.588, 15.831], [8.062, 5.585, 18.55], [2.73, 0.538, 11.846], [10.076, 5.185, 16.85], [6.36, 8.88, 13.046], [5.884, 6.764, 13.972], [7.336, 4.807, 14.314], [10.059, 5.426, 11.545]]}, "run_times": ["melt and quench of 2 cells with the learned potential PET-MAD, 64 runs (164 atoms): 2,238 to 6,788 s each on 4 vCPUs (AMD EPYC, Intel Xeon).", "r²SCAN relaxation, 128 runs (164 atoms): 142 to 1,430 s each on 16 vCPUs (AMD EPYC, Intel Xeon).", "HSE06 single point, 4 runs (164 atoms): 454 to 847 s each on 16 vCPUs (AMD EPYC, Intel Xeon)."]}